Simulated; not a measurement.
{"formula": "Pb", "space_group": "Fm-3m", "property": "the elastic constants, and the bulk, shear and Young's moduli", "method": {"name": "small strains, starting from the crystal as relaxed in revPBE+D3", "program": "our DFT code", "run_in": "revPBE+D3", "as_run": ["Our DFT code strained the relaxed crystal, in revPBE+D3."], "in_general": "The cell is strained slightly along each independent direction, its atoms are relaxed, and the elastic constants are read from the stresses, in the ground state's own method and magnetic order. The moduli are Hill's means for a dense polycrystal at 0 K. They say how a perfect crystal gives at first, and nothing of when it yields or breaks. Our DFT code, VASP or ABINIT gives the forces and stresses, and our own scripts fit the constants to them. Outside our DFT code they also relax the atoms, and they correct VASP's stress for its cutoff."}, "notes": ["Our DFT code strained the relaxed crystal, in revPBE+D3."], "caution": "Some of these results are doubtful; see the notes after them.", "structure": {"cell": {"a": 4.937}, "sites": [["Pb", "4a", 0, 0, 0]], "relaxed_in": "revPBE+D3", "starting_structure": "a measured one from the Crystallography Open Database"}, "values": {"bulk_modulus_in_GPa": 46, "shear_modulus_in_GPa": 14, "Young's_modulus_in_GPa": 38}, "notes_on_the_results": {"notes": ["Elastic constants in GPa (atoms relaxed under strains of about 2%): C₁₁ = 55.3, C₁₂ = 41.3, C₄₄ = 21.9.", "A polycrystal, by Hill's mean: bulk modulus 45.9 GPa, shear modulus 13.9 GPa, Young's modulus 37.8 GPa, Poisson's ratio 0.36. The crystal is so anisotropic that the mean is only a rough guide, since Reuss's and Voigt's bounds put the shear modulus between 11.8 and 16.0 GPa."]}, "run_times": {"this_calculation": ["Our DFT code, revPBE+D3 relaxation in a fixed cell for the elastic constants, 2 runs (1 atom, 23×23×23 k-mesh, 1 step): 12 to 13 s each on 4 vCPUs (Intel Xeon)."]}}